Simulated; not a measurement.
{"formula": "Sc4Pt3Cu", "space_group": "R-3m", "property": "optical response and colour of a metal", "method": {"name": "r²SCAN", "program": "dft", "known_error": "In our tests on 21 metals, its reflectance near 633 nm missed the measured one by 4 percentage points in the median, but by 19 to 28 in copper, TiN and AuAl₂, and in an earlier test by 38 in VN."}, "notes": ["The spectrum is that of independent particles, without local fields or spin–orbit coupling. The free electrons' damping isn't calculated, but taken as 0.1 eV. The transitions between bands are smeared by 0.1 eV, and their lifetimes, which would smooth peaks and dips, are left out.", "A reflectance is a flat surface's at normal incidence, and the colour is that of its mirror reflection in daylight. They and ε are means over polarisations. The film is free-standing and has that mean ε, and the sunlight is AM1.5G. The sphere is far smaller than the wavelength, and a value for a range is a mean over photon energy. The dip is the lowest clear local minimum from 390 to 750 nm, and its place is only rough.", "The lowest plasmon is taken as the first energy at which ε₁ rises through zero with an ε₂ under 2, or under 5 if that zero is sharp. The strongest peak of energy loss can lie far higher. Over 8 eV ε₁ often grazes zero, so the plasmon can be many eV wide, and another zero could have counted. Its energy hasn't been tested against measurement."], "structure": {"cell": {"a": 4.622, "c": 22.712}, "sites": [["Sc", "6c", 0, 0, 0.1253], ["Sc", "6c", 0, 0, 0.3752], ["Pt", "3a", 0, 0, 0], ["Pt", "6c", 0, 0, 0.2483], ["Cu", "3b", 0, 0, 0.5]], "relaxed_in": "r²SCAN", "starting_structure": "a calculated one from the Alexandria database"}, "values": {"unscreened_plasma_energy_of_free_electrons_eV": 4.7, "polarisation_of_plasmon_and_onset": "none, as they are those of the mean ε", "lowest_plasmon_eV": 12.49, "interband_onset_eV": null, "reflectance_percent": {"450 nm": 21, "550 nm": 44, "633 nm": 59, "650 nm": 62}, "permittivity_at_633_nm": {"ε1": -5.5, "ε2": 6.3}, "dip_in_reflectance": {"wavelength_nm": 430, "reflectance_percent": 18}, "interband_ε2": {"0.5 eV": 107, "0.75 eV": 50, "1 eV": 21, "1.25 eV": 11, "1.5 eV": 7.8, "2 eV": 5.9, "3 eV": 3.5, "5 eV": 15}, "plasmonic_quality_−ε1/ε2_at_633_nm": 0.88, "colour_CIELAB": {"L*": 73, "a*": 3, "b*": 30, "C*": 31}, "sunlight_absorbed_by_an_opaque_piece_percent": 37, "daylight_through_a_10_nm_film_percent": 55, "width_of_hyperbolic_range_eV": 0.0, "absorption_of_a_small_sphere_in_water_um2_per_um3": {"400 to 700 nm": 31, "700 to 1350 nm": 5.6}, "mean_interband_ε2_from_800_to_2500_nm": 33}, "ground_state": {"method": "r²SCAN", "program": "dft", "energy_above_hull_meV_per_atom": 7, "magnetic_order": "none"}, "notes_on_the_results": {"notes": ["The mean ε₁ first rises through zero at 2.58 eV, but with an ε₂ of 4.5 that is too damped to count as a plasmon. With such a loss a zero counts only if its width is under a fifth of its energy, and this one's width is 1.10 eV. The lowest zero that is sharp, or has little loss, is the plasmon at 12.49 eV.", "Up to 8 eV, the mean ε₂ of the transitions between bands has a local peak of 17 at 4.8 eV. It is already over 1 at 0.3 eV, the lowest energy that is looked at, so no onset is given. A clear window, in which it stays under 1 just above the plasmon, is looked for only where the plasmon lies under 5 eV.", "Between 0.5 and 5 eV, a small sphere of it in water absorbs with its most prominent peak at 2.43 eV, where its cross-section for each volume is 42 μm² per μm³ and ε is −1.2 + 5.0i. The sphere's plasmon needs ε₁ near −3.5 and a small ε₂."]}, "run_times": {"this_property": ["r²SCAN single point with independent-particle optics (8 atoms, 500 k-points, 137 bands, k·p interpolation between the k-points): 94 s on 4 vCPUs (AMD EPYC)."]}}